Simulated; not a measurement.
{"formula": "KPdF4", "space_group": "Cmcm", "property": "relaxed structure and formation energy", "method": {"name": "r²SCAN", "program": "dft", "known_error": "On oxides and halides in our tests, it missed measured formation enthalpies by 0.07 eV per atom and volumes by 1% on average. Its competing phases and elements may have used any of our builds. Put on one zero, their energies agreed within 0.13 meV per atom in nine of ten, but about one magnetic run in fifty ended in another state."}, "notes": ["A learned potential took the relaxation's first steps, and DFT finished it. No distortion of lower symmetry was looked for, except any that an order of spins or orbitals brings, so the crystal may be unstable against one.", "The hull is built from a list of measured and predicted phases of these elements, in the same method. Most of those were relaxed by a learned potential and then loosely by DFT, which in a few left the potential's cell as it was.", "In our tests the cohesive energies of 22 transition metals missed by 0.4 eV per atom on average, and a compound carries its elements' errors in proportion.", "A label such as F1 counts that element's sites, in the structure's order.", "The formation energy is relative to bcc K, fcc Pd (ferromagnetic in r²SCAN, unlike the real metal; the moments lower that metal by about 10 meV per Pd atom) and F₂ molecules.", "Our list of phases has no other structure of this formula, so none was compared.", "Its gap is called direct or indirect in the zone of the magnetic cell, which is twice as large as the crystal's primitive cell and folds its bands.", "r²SCAN can choose the wrong magnetic order, or give one to a crystal that really has none."], "caution": "Some of these results are doubtful; see the notes after them.", "values": {"formation_energy_eV_per_atom": -2.082, "energy_above_hull_meV_per_atom": 23, "cohesive_energy_eV_per_atom": 3.49, "band_gap_eV": 0.19, "gap_is_direct": false, "least_direct_gap_eV": 0.83, "density_g_per_cm3": 3.84, "volume_Å3_per_atom": 15.97, "magnetic_order": "antiferromagnetic", "kind_of_order_is_decided_in_this_method": true, "net_moment_μB_per_formula_unit": 0.0, "dimensions_of_bonding": 3, "is_polar": false, "nearest_neighbours_Å": {"Pd–F": 1.92, "K–F": 2.67}, "neighbours": {"K": "9 F (7 at 2.67 to 2.79 and 2 at 3.20 Å) [2 more F at 3.73 Å]", "Pd": "6 F (2 at 1.92, 2 at 2.04 and 2 at 2.09 Å) [PdF₆ octahedron, angles 87 to 93°]", "F1": "2 Pd at 2.09 Å (180° apart) and 2 K at 3.20 Å", "F2": "2 Pd at 2.04 Å (148° apart) and 1 K at 2.75 Å", "F3": "1 Pd at 1.92 Å and 3 K (2 at 2.67 and 1 at 2.79 Å)"}, "shortest_distances_of_other_pairs_Å": {"K–Pd": 3.82, "Pd–Pd": 3.92}, "lowest_mixture_of_other_formulas": [{"formula": "K2PdF6", "space_group": "P-3m1", "share_of_atoms": 0.75, "formation_energy_eV_per_atom": -2.335, "structure_is_from": "the Materials Project"}, {"formula": "PdF2", "space_group": "Pa-3", "share_of_atoms": 0.25, "formation_energy_eV_per_atom": -1.412, "structure_is_from": "the Materials Project"}], "energy_above_that_mixture_meV_per_atom": 23}, "structure": {"cell": {"a": 4.176, "b": 11.697, "c": 7.846}, "sites": [["K", "4c", 0, 0.2841, 0.25], ["Pd", "4a", 0, 0, 0], ["F", "4b", 0, 0.5, 0], ["F", "4c", 0, 0.0488, 0.25], ["F", "8f", 0, 0.1604, 0.5541]], "relaxed_in": "r²SCAN", "before_relaxation": {"source": "a calculated one from the Open Quantum Materials Database", "space_group": "Cmcm", "cell": {"a": 4.036, "b": 11.067, "c": 7.676}, "sites": [["K", "4c", 0, 0.2889, 0.25], ["Pd", "4a", 0, 0, 0], ["F", "4b", 0, 0.5, 0], ["F", "4c", 0, 0.0547, 0.25], ["F", "8f", 0, 0.1716, 0.5561]]}}, "notes_on_the_results": {"notes": ["Through its 6 F, Pd shares corners with 4 Pd (Pd–F–Pd 148 to 180°). That count leaves out K.", "The PdF₂ in the mixture lies 2 meV per atom below its usual form, which is in space group P4_2/mnm (COD 2310524).", "The relaxed crystal is itself among the listed phases, one from OQMD.", "Without a U, the gap in r²SCAN of a compound with moments on an open d shell can be several times too narrow."]}, "run_times": {"relaxation_and_ground_state": ["The learned potential PET-MAD, first guess at the structure, which DFT may not use (12 atoms): 14 s on 4 vCPUs (Intel Xeon).", "r²SCAN single point, 6 runs (12 atoms): from 4 s (96 k-points, light settings) to 28 s (96 k-points, spin-polarised, light settings) on 4 vCPUs, summing to 1.8 min.", "r²SCAN single point, 11 runs: from 11 s (24 atoms, 48 k-points, spin-polarised, light settings) to 68 s (24 atoms, 288 k-points, spin-polarised) on 16 vCPUs (Intel Xeon), summing to 4.5 min.", "r²SCAN relaxation, 6 runs (spin-polarised): from 22 s (12 atoms, 240 k-points, 5 steps) to 41 s (12 atoms, 240 k-points, 7 steps) on 16 vCPUs (Intel Xeon), summing to 3.0 min.", "r²SCAN single point, 2 runs (12 atoms, 540 k-points, spin-polarised): 3.2 to 4.4 min each on 16 vCPUs (Intel Xeon).", "r²SCAN single point with band energies, 3 runs (24 atoms, 288 k-points, spin-polarised): from 47 s (bands at 11 k-points) to 1.9 min (bands at 128 k-points) on 16 vCPUs (Intel Xeon), summing to 4.0 min.", "Together these used 5.2 vCPU-hours."]}}